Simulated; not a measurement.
{"formula": "InSn2Te3", "space_group": "Immm", "property": "relaxed structure and formation energy", "method": {"name": "r²SCAN+rVV10", "program": "dft"}, "notes": ["A learned potential took the relaxation's first steps, and DFT finished it. No distortion of lower symmetry was looked for, except any that an order of spins or orbitals brings, so the crystal may be unstable against one.", "The values with spin–orbit coupling rest on a further run, with no atom moved. All the others leave it out.", "The hull is built from a list of measured and predicted phases of these elements, in the same method. Most of those were relaxed by a learned potential and then loosely by DFT, which in a few left the potential's cell as it was.", "The states at the Fermi level are averaged over about 0.1 eV.", "A label such as Te1 counts that element's sites, in the structure's order.", "The formation energy is relative to fcc In, grey Sn and trigonal Te."], "caution": "Some of these results are doubtful; see the notes after them.", "values": {"formation_energy_eV_per_atom": -0.308, "energy_above_hull_meV_per_atom": 27, "cohesive_energy_eV_per_atom": 3.16, "band_gap_eV": 0.0, "states_at_fermi_level_per_eV_per_atom": 0.37, "unenhanced_sommerfeld_coefficient_mJ_per_K2_per_mol_of_atoms": 0.88, "density_g_per_cm3": 6.57, "volume_Å3_per_atom": 30.94, "magnetic_order": "none", "formation_energy_with_spin_orbit_eV_per_atom": -0.298, "band_gap_with_spin_orbit_eV": 0.0, "states_at_fermi_level_with_spin_orbit_per_eV_per_atom": 0.38, "dimensions_of_bonding": 3, "is_polar": false, "nearest_neighbours_Å": {"In–Te": 3.13, "Sn–Te": 3.13}, "neighbours": {"In": "6 Te at 3.13 Å [InTe₆ octahedron]", "Sn": "6 Te (2 at 3.13, 2 at 3.15 and 2 at 3.16 Å) [SnTe₆ octahedron]", "Te1": "2 In at 3.13 Å and 4 Sn at 3.15 Å", "Te2": "2 In at 3.13 Å and 4 Sn (2 at 3.13 and 2 at 3.16 Å)"}, "lowest_mixture_of_other_formulas": [{"formula": "SnTe", "space_group": "Fm-3m", "share_of_atoms": 0.667, "formation_energy_eV_per_atom": -0.283, "structure_is_from": "the Materials Project"}, {"formula": "InTe", "space_group": "R3m", "share_of_atoms": 0.333, "formation_energy_eV_per_atom": -0.439, "structure_is_by_analogy": true}], "energy_above_that_mixture_meV_per_atom": 27}, "structure": {"cell": {"a": 4.425, "b": 6.254, "c": 13.418}, "sites": [["In", "2a", 0, 0, 0], ["Sn", "4i", 0, 0, 0.3329], ["Te", "2d", 0.5, 0, 0.5], ["Te", "4j", 0.5, 0, 0.1646]], "relaxed_in": "r²SCAN+rVV10", "before_relaxation": {"source": "a calculated one from the Alexandria database", "space_group": "Immm", "cell": {"a": 4.529, "b": 6.308, "c": 13.536}, "sites": [["In", "2a", 0, 0, 0], ["Sn", "4i", 0, 0, 0.3321], ["Te", "2d", 0.5, 0, 0.5], ["Te", "4j", 0.5, 0, 0.1665]]}}, "notes_on_the_results": {"notes": ["Through its 6 Te, In shares edges with 2 In and 10 Sn, and corners with 2 In (In–Te–In 180°) and 4 Sn. Through its 6 Te, Sn shares edges with 5 In and 7 Sn, and corners with 2 In and 4 Sn (Sn–Te–Sn 179 to 180°).", "Another structure of this formula, one from the Materials Project in space group P-3m1, lies 2 meV per atom above the crystal, which counts as a tie, and has nearly the same volume.", "No lower state came from starting with parallel or opposed spins."], "on_the_method": {"known_error": "On compounds with a large volume per atom in our tests, it missed measured formation enthalpies by 0.06 eV per atom and volumes by 1.7% on average. Its competing phases and elements may have used any of our builds. Put on one zero, their energies agreed within 0.13 meV per atom in nine of ten, but about one magnetic run in fifty ended in another state."}}, "run_times": {"relaxation_and_ground_state": ["The learned potential PET-MAD, first guess at the structure, which DFT may not use (6 atoms): 10 s on 4 vCPUs (AMD EPYC).", "r²SCAN+rVV10 single point, 8 runs (6 atoms): from 8 s (200 k-points, light settings) to 15 s (480 k-points) on 4 vCPUs (AMD EPYC), summing to 87 s.", "r²SCAN+rVV10 single point, 4 runs (12 atoms, spin-polarised, light settings): from 8 s (100 k-points) to 10 s (120 k-points) on 16 vCPUs (AMD EPYC), summing to 37 s.", "r²SCAN+rVV10 relaxation (6 atoms, 192 k-points, 7 steps): 11 s on 16 vCPUs (AMD EPYC).", "r²SCAN+rVV10 single point with band energies (6 atoms, 243 k-points, bands at 220 k-points): 8 s on 16 vCPUs (AMD EPYC).", "r²SCAN+rVV10 single point with density of states (6 atoms, 135 k-points, 1,080-point k-mesh for the density of states): 7 s on 16 vCPUs (AMD EPYC).", "r²SCAN+rVV10+SOC single point with density of states (6 atoms, 135 k-points, 1,080-point k-mesh for the density of states): 18 s on 16 vCPUs (AMD EPYC).", "Together these used 28 vCPU-minutes."]}}